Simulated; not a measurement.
{"formula": "Tl2BaTiF8", "space_group": "P2/m", "property": "spin–orbit splittings at the band edges", "method": {"name": "r²SCAN with spin–orbit coupling", "program": "dft", "known_error": "In our tests on 11 semiconductors with no atom heavier than tellurium, r²SCAN's split-off energies were typically 5% under the measured ones (in Carrier and Wei, arXiv:cond-mat/0403409), while its gaps are usually too narrow, and its spin splittings have had only one test against measurement (Sakano et al., arXiv:1205.3005)."}, "notes": ["The bands, and so the gap, were made self-consistent with spin–orbit coupling, with no atom moved.", "The crystal has an inversion, which with time reversal keeps every level twofold, so no band's spins are split.", "Coordinates of k are in the reciprocal axes of the conventional cell.", "The remaining notes are on the crystal's structure and ground state.", "The gap of a halide in r²SCAN is typically 25 to 35% too narrow, by our tests."], "structure": {"cell": {"a": 4.561, "b": 7.688, "c": 6.343, "beta": 95.15}, "sites": [["Tl", "2i", 0, 0.2639, 0], ["Ba", "1g", 0.5, 0, 0.5], ["Ti", "1h", 0.5, 0.5, 0.5], ["F", "2m", -0.0025, 0, 0.2622], ["F", "2n", 0.1461, 0.5, 0.3361], ["F", "4o", 0.3903, 0.3174, 0.6792]], "relaxed_in": "r²SCAN", "starting_structure": "a calculated one from the Alexandria database"}, "values": {"r²SCAN_gap_without_the_coupling_eV": 3.14, "r²SCAN_gap_with_the_coupling_eV": 3.12, "valence_top_at": "zone-boundary point k = (0.5, 0, −0.5)", "conduction_bottom_at": "zone-boundary point k = (0.5, 0, 0)", "valence_spin_splitting_meV": 0, "valence_spin_splitting_coefficient_α_eV_Å": 0, "conduction_spin_splitting_meV": 0, "conduction_spin_splitting_coefficient_α_eV_Å": 0}, "ground_state": {"method": "r²SCAN", "program": "dft", "energy_above_hull_meV_per_atom": 80, "magnetic_order": "none"}, "notes_on_the_results": {"notes": ["Without the coupling, neither edge is a threefold level that lies clear of the other bands, so no split-off energy is given."]}, "run_times": {"this_property": ["r²SCAN+SOC single point with band energies (12 atoms, 40 k-points, with a search for the band edges over many further k-points): 13 s on 16 vCPUs (Intel Xeon)."]}}